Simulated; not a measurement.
{"material": "amorphous Si₈₅Sr₁₅ oxide", "family": "silicate glasses and oxynitrides", "design": {"base": "Si", "second": "Sr", "second_percent": 15, "third": null, "third_percent": 0, "fourth": null, "fourth_percent": 0, "nitrogen": 0}, "nominal_atomic_percent": {"O": 64.91, "Si": 29.82, "Sr": 5.26}, "method": "One cell of this glass, which learned potentials quenched from the melt and DFT then relaxed. One cell's values scatter about the glass's. Springs kept the hot anions from pairing. So fast a quench leaves more disorder than a real glass has, and the composition may really crystallise or unmix. VASP then calculated the cells in r²SCAN+rVV10 at one k-point, without spin. A cell counts as relaxed if no force is over 0.15 eV/Å. A learned potential proposes how the ions follow a strain or a field, and directions in which it slides are pinned. That can leave one cell's modulus a fifth too high. The moduli are Voigt's averages, an upper bound. Neighbours are counted within 1.32 times the cation's usual distance to its three nearest anions, and their means are over the cations. The mean bond length averages each kind of bond's median. The formation energy is from the elements' crystals and molecules, whose runs had their own cutoff and k-meshes, with no correction. The electrons' responses are plain r²SCAN's. The spectrum is of independent electrons on a finer mesh, with the empty bands raised by HSE06's shift. Tauc's line is fitted where α is 30,000 to 200,000 per cm, and no gap is given where it ends well below the cells' lowest transitions. The index is at 633 nm, from ε∞ in a finite field, with that spectrum's dispersion.", "check_against_measurements": {"summary": "Against measurements on dense films and bulk glasses of oxides and oxynitrides, this method's mean error, and its root-mean-square error in a change, were: density 1% low and 5% (45 cases); Young's modulus 18% low and 21% (29 cases); index 1% high and 3% (34 cases); dielectric constant κ 3% low and 37% (76 cases); Tauc gap 13% low and 23% (31 cases, and 1 with no value). Over amorphous materials of all sorts, they were 1% high and 2% for 50 bond lengths, and 1% high and 13% for 53 coordination numbers. No formation energy or thermal conductivity was compared.", "properties": {"density": {"bar": "met", "least_change_taken_as_resolved": "12%"}, "Young's modulus": {"bar": "missed, with an error in a change of 21% (23% among films), against a bar of 11% and 64% for predicting no change", "least_change_taken_as_resolved": "26%"}, "refractive index": {"bar": "missed, with an error in a change of 4.1% among films, against a bar of 3.5% and 19% for predicting no change", "least_change_taken_as_resolved": "7%"}, "dielectric constant κ": {"bar": "missed, with an error in a change of 37% (45% among films), against a bar of 15% and 90% for predicting no change", "least_change_taken_as_resolved": "57%"}, "Tauc gap": {"bar": "missed, with an error in a change of 23%, against a bar of 9% and 39% for predicting no change", "least_change_taken_as_resolved": "26%"}, "mean bond length": {"bar": "missed, with an error in a change of 2.7% among films, against a bar of 2% and 22% for predicting no change", "least_change_taken_as_resolved": "4%"}, "mean coordination number": {"bar": "missed, with an error in a change of 13% (15% among films), against a bar of 10% and 69% for predicting no change", "least_change_taken_as_resolved": "17%"}}}, "atoms_in_the_cell": {"O": 65, "Si": 30, "Sr": 5}, "density_g_per_cm3": 2.682, "youngs_modulus_gpa": 78.997, "mean_coordination": 4.343, "mean_bond_length_angstrom": 1.817, "formation_energy_ev_per_atom": -3.032, "static_dielectric_constant": 5.708, "refractive_index": 1.529, "tauc_gap_ev": 6.831, "bulk_modulus_gpa": 52.921, "shear_modulus_gpa": 31.568, "electronic_dielectric_constant": 2.309, "hse06_gap_between_levels_at_gamma_ev": 5.751, "failures": [], "structure_from_the_learned_potential": {"cubic_cell_side_angstrom": 11.313, "positions_angstrom": {"O": [[3.438, 2.344, 7.781], [1.716, 4.016, 6.522], [0.789, 8.745, 6.541], [9.788, 3.125, 6.76], [5.677, 6.099, 1.861], [11.194, 0.105, 2.764], [2.811, 8.786, 8.369], [10.37, 4.892, 0.06], [0.413, 8.707, 9.277], [11.106, 6.764, 3.612], [5.366, 3.406, 3.559], [3.028, 6.207, 1.369], [9.318, 9.582, 7.485], [4.347, 7.95, 3.078], [8.251, 0.32, 8.67], [0.541, 2.028, 5.387], [2.911, 3.165, 4.442], [5.754, 0.993, 8.75], [3.622, 11.245, 8.249], [9.573, 7.043, 7.299], [6.401, 9.795, 8.253], [0.813, 9.009, 2.741], [10.653, 11.011, 9.399], [3.809, 2.059, 2.043], [7.012, 8.458, 3.375], [4.712, 0.226, 6.13], [9.036, 2.728, 0.748], [5.764, 7.191, 8.381], [2.755, 9.919, 5.061], [5.206, 10.184, 4.094], [1.01, 6.115, 10.375], [1.471, 6.646, 7.842], [5.52, 3.682, 0.91], [0.101, 10.06, 0.42], [5.553, 9.635, 1.458], [7.875, 5.124, 0.882], [2.141, 1.994, 0.075], [10.316, 0.533, 6.917], [8.575, 2.512, 4.49], [1.973, 4.251, 8.993], [6.484, 1.46, 2.288], [4.807, 8.826, 6.37], [3.776, 5.595, 3.771], [2.287, 11.088, 1.682], [8.307, 10.702, 3.972], [7.301, 8.103, 6.524], [9.479, 8.685, 2.554], [10.711, 5.121, 8.533], [7.959, 5.646, 8.84], [1.954, 10.62, 10.074], [4.781, 4.559, 5.848], [9.862, 4.639, 2.499], [9.302, 8.521, 5.042], [4.385, 9.549, 10.298], [5.674, 2.278, 6.719], [5.695, 4.536, 8.246], [9.804, 7.031, 10.012], [0.722, 2.16, 7.993], [6.689, 10.757, 10.684], [9.539, 5.031, 5.025], [4.382, 0.433, 0.247], [0.638, 4.413, 4.122], [7.403, 4.182, 6.251], [11.055, 7.286, 1.033], [5.883, 5.677, 10.557]], "Si": [[4.595, 1.131, 7.573], [8.452, 9.146, 3.751], [2.048, 3.092, 7.843], [8.895, 8.313, 6.589], [4.215, 4.16, 4.396], [6.77, 11.131, 9.105], [9.244, 4.233, 1.028], [3.248, 10.08, 9.252], [4.182, 6.453, 2.387], [8.779, 3.664, 5.552], [4.265, 10.119, 5.468], [6.347, 5.802, 9.009], [5.366, 2.547, 2.122], [10.943, 2.031, 6.805], [9.631, 10.995, 8.164], [6.291, 5.125, 0.724], [10.562, 5.208, 3.796], [9.463, 6.188, 8.657], [6.013, 8.478, 7.417], [0.943, 5.521, 8.858], [1.441, 3.384, 5.05], [3.045, 1.059, 0.953], [5.556, 9.058, 2.965], [5.249, 10.414, 0.073], [0.786, 10.501, 1.853], [10.86, 6.38, 11.065], [5.91, 3.858, 6.793], [1.317, 8.289, 7.964], [0.442, 10.092, 10.148], [10.897, 7.939, 2.473]], "Sr": [[2.209, 7.58, 4.802], [2.812, 4.225, 0.087], [8.994, 1.131, 2.351], [0.382, 10.631, 5.045], [6.615, 1.04, 4.687]]}}, "structure_relaxed_by_dft": {"cubic_cell_side_angstrom": 11.284, "positions_angstrom": {"O": [[3.392, 2.278, 7.874], [1.814, 4.032, 6.64], [0.778, 8.745, 6.536], [9.734, 3.19, 6.69], [5.64, 6.055, 1.796], [11.191, 0.155, 2.786], [2.814, 8.725, 8.377], [10.39, 4.918, 0.036], [0.397, 8.689, 9.262], [11.017, 6.795, 3.543], [5.356, 3.362, 3.54], [2.947, 6.119, 1.321], [9.336, 9.577, 7.431], [4.303, 7.9, 2.994], [8.247, 0.33, 8.648], [0.556, 2.117, 5.426], [2.892, 3.172, 4.447], [5.75, 0.995, 8.719], [3.639, 11.156, 8.236], [9.643, 7.028, 7.192], [6.411, 9.767, 8.242], [0.792, 9.011, 2.705], [10.659, 11.011, 9.352], [3.782, 2.113, 1.971], [6.974, 8.382, 3.365], [4.659, 0.208, 6.114], [9.161, 2.691, 0.721], [5.802, 7.156, 8.384], [2.743, 9.829, 5.048], [5.182, 10.114, 4.092], [0.954, 6.226, 10.315], [1.498, 6.629, 7.79], [5.718, 3.6, 0.907], [0.083, 10.097, 0.427], [5.561, 9.63, 1.466], [7.973, 5.092, 1.126], [2.015, 1.921, 0.084], [10.28, 0.591, 6.893], [8.559, 2.469, 4.407], [1.951, 4.242, 9.127], [6.415, 1.352, 2.283], [4.815, 8.78, 6.376], [3.758, 5.558, 3.702], [2.318, 11.054, 1.698], [8.208, 10.673, 3.977], [7.323, 8.081, 6.517], [9.408, 8.747, 2.498], [10.732, 5.1, 8.48], [7.983, 5.551, 8.612], [1.978, 10.565, 10.077], [4.748, 4.585, 5.812], [10.216, 4.471, 2.447], [9.29, 8.507, 4.983], [4.408, 9.489, 10.3], [5.565, 2.277, 6.684], [5.672, 4.51, 8.22], [9.673, 7.009, 9.9], [0.657, 2.224, 8.038], [6.692, 10.755, 10.67], [9.409, 5.033, 4.876], [4.36, 0.441, 0.208], [0.712, 4.617, 4.35], [7.329, 4.125, 6.152], [10.928, 7.343, 0.971], [6.167, 5.638, 10.54]], "Si": [[4.566, 1.112, 7.567], [8.39, 9.125, 3.732], [2.045, 3.084, 7.973], [8.917, 8.302, 6.536], [4.213, 4.148, 4.358], [6.768, 11.11, 9.083], [9.336, 4.188, 1.067], [3.266, 10.012, 9.256], [4.137, 6.396, 2.3], [8.713, 3.646, 5.453], [4.25, 10.055, 5.467], [6.402, 5.748, 8.956], [5.369, 2.515, 2.085], [10.888, 2.1, 6.812], [9.625, 10.988, 8.125], [6.394, 5.068, 0.756], [10.58, 5.226, 3.799], [9.464, 6.14, 8.522], [6.03, 8.44, 7.414], [0.982, 5.533, 8.839], [1.486, 3.46, 5.163], [3.029, 1.062, 0.925], [5.521, 9.0, 2.95], [5.253, 10.399, 0.083], [0.798, 10.515, 1.857], [10.753, 6.45, 10.965], [5.854, 3.85, 6.757], [1.315, 8.271, 7.951], [0.452, 10.084, 10.128], [10.82, 7.985, 2.424]], "Sr": [[2.169, 7.504, 4.808], [1.801, 4.182, 0.519], [8.924, 1.009, 2.249], [0.443, 10.67, 5.059], [6.564, 1.035, 4.674]]}}, "run_times": ["melt and quench on the learned potential PET-MAD-S 1.6 (with VASP's single points, to correct its pressure), 6 runs (100 to 102 atoms): 4,332 to 8,133 s each on 4 vCPUs (AMD EPYC, Intel Xeon).", "r²SCAN+rVV10 relaxation in VASP, 6 runs (100 to 102 atoms): 266 to 2,433 s each on 16 vCPUs (AMD EPYC, Intel Xeon).", "r²SCAN response to a field in VASP, 4 runs (100 to 102 atoms): 1,033 to 1,884 s each on 16 vCPUs (AMD EPYC).", "r²SCAN+rVV10 force constants in VASP, 4 runs (100 to 102 atoms): 452 to 1,139 s each on 16 vCPUs (AMD EPYC).", "r²SCAN+rVV10 elastic constants in VASP, 6 runs (100 to 102 atoms): 697 to 1,323 s each on 16 vCPUs (AMD EPYC, Intel Xeon).", "HSE06 levels in VASP, 4 runs (100 to 102 atoms): 148 to 226 s each on 16 vCPUs (AMD EPYC).", "r²SCAN optical spectrum in VASP, 4 runs (100 to 102 atoms): 473 to 720 s each on 16 vCPUs (AMD EPYC, Intel Xeon)."]}